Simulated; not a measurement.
{"formula": "CeMoO4Br", "space_group": "Pc", "property": "band gap and magnetic moments under pressure", "method": {"name": "r²SCAN+U (U = 1 eV on Ce and 2.7 eV on Mo), from cells of slightly less and more volume with the shape and atoms relaxed, at 0 K", "program": "dft", "known_error": "In our tests of r²SCAN on nine mostly stiff crystals without moments, the gap's dE/d ln V was on average 1.0 eV from the measured one and its dE/dP 7 meV per GPa, though a soft crystal's error per GPa can be many times that, and those tests say nothing of a magnet's slopes."}, "notes": ["The remaining notes are on the crystal's structure and ground state.", "In our tests on UO₂, CeO₂ and CeF₃, the gap in r²SCAN+U was about 1 to 3 eV too narrow (against the measured gaps in Chen and Kaltsoyannis, J. Phys. Chem. C 126, 11426, 2022; Lukens et al., Chemical Science, 2023; and Itoh et al., Journal of Luminescence, 2009).", "r²SCAN+U can choose the wrong magnetic order, or give one to a crystal that really has none."], "caution": "The crystal's structure or ground state is in some doubt; see the notes after the results.", "structure": {"cell": {"a": 9.816, "b": 5.876, "c": 7.992, "beta": 90.03}, "sites": [["Ce", "2a", 0, 0.0495, 0], ["Ce", "2a", 0.4381, 0.4497, 0.2486], ["Mo", "2a", 0.5789, 0.0026, 0.0331], ["Mo", "2a", 0.8594, 0.494, 0.783], ["O", "2a", 0.4916, 0.2686, 0.522], ["O", "2a", 0.496, 0.2623, 0.9689], ["O", "2a", 0.5671, 0.063, 0.2499], ["O", "2a", 0.6843, 0.5072, 0.2435], ["O", "2a", 0.754, 0.0143, 0.4959], ["O", "2a", 0.8706, 0.4353, 0.0002], ["O", "2a", 0.943, 0.2317, 0.2725], ["O", "2a", 0.9464, 0.2377, 0.7199], ["Br", "2a", 0.1927, 0.4958, 0.9973], ["Br", "2a", 0.2455, 0.0024, 0.2478]], "relaxed_in": "r²SCAN+U (U = 1 eV on Ce and 2.7 eV on Mo)", "starting_structure": "a measured one from the Crystallography Open Database"}, "values": {"gap_slope_with_pressure_meV_per_GPa": -79.4, "gap_slope_with_log_volume_eV": 5.62, "least_direct_gap_slope_with_log_volume_eV": 5.39, "log_moment_slope_with_log_volume": 0.01, "hydrostatic_bulk_modulus_GPa": 70.8}, "ground_state": {"method": "r²SCAN+U", "program": "dft", "energy_above_hull_meV_per_atom": 0, "band_gap_eV": 1.36, "magnetic_order": "ferromagnetic", "kind_of_order_is_decided_in_this_method": false}, "notes_on_the_results": {"notes": ["With 2% less and more volume (steps of 0.02 in ln V), and the shape and atoms relaxed, in the same magnetic order, the pressure changes by +1.49 and −1.34 GPa, which is a bulk modulus of 70.8 GPa. Each 1% of volume changes a by 0.34%, b by 0.45% and c by 0.21%, and the angles too.", "The r²SCAN+U gap changes by −112 meV when squeezed and by +113 meV when stretched, so dE/d ln V is 5.62 eV and dE/dP is −79.4 meV per GPa.", "The least direct gap changes by −107 meV when squeezed and by +108 meV when stretched, so its dE/d ln V is 5.39 eV and its dE/dP is −76.1 meV per GPa.", "The integral of the spin density's size, which is 0.16 μB per atom, changes by 0.00% when squeezed and by +0.02% when stretched, so d ln m/d ln V is 0.01. The net moment doesn't change.", "The remaining notes are on the crystal's structure and ground state.", "One compound that might be among its lowest competing phases, CeMo₁₆O₄₄ (space group R-3, with 61 atoms in its primitive cell), went uncalculated, so the energy above the hull may be too low.", "The magnetic order is undecided, since the lowest states are too close to rank with confidence."]}, "run_times": {"this_property": ["r²SCAN+U relaxation in a fixed cell, 9 runs (28 atoms, 90 k-points, spin-polarised): from 6.9 min (1 step) to 32 min (9 steps) on 16 vCPUs (AMD EPYC), summing to 2.7 h.", "r²SCAN+U single point with band energies, 3 runs (28 atoms, 90 k-points, bands at 38 k-points, spin-polarised): 4.7 to 7.3 min each on 16 vCPUs (AMD EPYC), summing to 19 min.", "Together these used 49 vCPU-hours."]}}